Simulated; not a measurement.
{"formula": "Mo2Fe3B2", "space_group": "Cmmm", "property": "optical response and colour of a metal", "method": {"name": "r²SCAN", "program": "dft", "known_error": "In our tests on 21 metals, its reflectance near 633 nm missed the measured one by 4 percentage points in the median, but by 19 to 28 in copper, TiN and AuAl₂, and in an earlier test by 38 in VN."}, "notes": ["The spectrum is that of independent particles, without local fields or spin–orbit coupling. The free electrons' damping isn't calculated, but taken as 0.1 eV. The transitions between bands are smeared by 0.1 eV, and their lifetimes, which would smooth peaks and dips, are left out.", "A reflectance is a flat surface's at normal incidence, and the colour is that of its mirror reflection in daylight. They and ε are means over polarisations. The film is free-standing and has that mean ε, and the sunlight is AM1.5G. The sphere is far smaller than the wavelength, and a value for a range is a mean over photon energy.", "These are the figures of the magnetic order that is given, and can change much with that order. The plasma energy and colour can be far off if the moments are false.", "The lowest plasmon is taken as the first energy at which ε₁ rises through zero with an ε₂ under 2, or under 5 if that zero is sharp. The strongest peak of energy loss can lie far higher. Over 8 eV ε₁ often grazes zero, so the plasmon can be many eV wide, and another zero could have counted. Its energy hasn't been tested against measurement.", "The remaining notes are on the crystal's structure and ground state.", "r²SCAN puts the magnetic metals Cr, Fe and Co too low in energy beside many of their compounds, so one that has been made can seem unstable, most of all where that element is among its competing phases.", "r²SCAN can give a metal moments that are too large, or that the real one lacks, and can choose the wrong order."], "caution": "The crystal's structure or ground state is in some doubt; see the notes after the results.", "values": {"unscreened_plasma_energy_of_free_electrons_eV": 4.37, "least_unscreened_plasma_energy_over_polarisations_eV": 3.59, "polarisation_of_plasmon_and_onset": "along a", "lowest_plasmon_eV": 9.16, "interband_onset_eV": null, "reflectance_percent": {"450 nm": 52, "550 nm": 55, "633 nm": 56, "650 nm": 57}, "permittivity_at_633_nm": {"ε1": 2.8, "ε2": 26}, "interband_ε2": {"0.5 eV": 60, "0.75 eV": 40, "1 eV": 32, "1.25 eV": 28, "1.5 eV": 28, "2 eV": 25, "3 eV": 19, "5 eV": 10}, "colour_CIELAB": {"L*": 79, "a*": 0, "b*": 2, "C*": 2}, "sunlight_absorbed_by_an_opaque_piece_percent": 41, "daylight_through_a_10_nm_film_percent": 18, "width_of_hyperbolic_range_eV": 0.0, "absorption_of_a_small_sphere_in_water_um2_per_um3": {"400 to 700 nm": 11, "700 to 1350 nm": 4.5}, "mean_interband_ε2_from_800_to_2500_nm": 35}, "structure": {"cell": {"a": 3.018, "b": 16.695, "c": 3.08}, "sites": [["Mo", "4i", 0, 0.1755, 0], ["Fe", "2a", 0, 0, 0], ["Fe", "4j", 0, 0.4204, 0.5], ["B", "4j", 0, 0.2801, 0.5]], "relaxed_in": "r²SCAN", "starting_structure": "a calculated one from the Alexandria database"}, "ground_state": {"method": "r²SCAN", "program": "dft", "energy_above_hull_meV_per_atom": 58, "magnetic_order": "ferromagnetic", "kind_of_order_is_decided_in_this_method": false}, "notes_on_the_results": {"notes": ["The free electrons' plasma energy is 4.37 eV (4.9 along a, 3.6 along b and 4.5 along c). The plasmon is given for light polarised along a, where the crystal conducts best. That polarisation's ε₁ first rises through zero at 1.26 eV, but with an ε₂ of 28 that is too damped to count as a plasmon. The lowest zero that is sharp, or has little loss, is the plasmon at 9.16 eV.", "For light polarised along a, the ε₂ of the transitions between bands is already over 1 at 0.3 eV, the lowest energy that is looked at, so no onset is given. A clear window, in which it stays under 1 just above the plasmon, is looked for only where the plasmon lies under 5 eV.", "At 633 nm, by axis, ε is 3.7 + 25i along a, −1.1 + 26i along b and 5.9 + 26i along c. Depending on the polarisation, it reflects 55% along a, 59% along b and 55% along c, a contrast of 3 points by the unrounded values.", "The absorption of a small sphere of it in water has no strong, clear peak between 0.5 and 5 eV, but rises to 52 μm² per μm³ by 5 eV. The sphere's plasmon needs ε₁ near −3.5 and a small ε₂.", "From 2.47 eV to 3.28 eV, ε₁ is negative for one polarisation and positive for another, and that is the widest of several such stretches. But to count as hyperbolic it has to be larger in size than ε₂ in both, and no such range is 0.05 eV wide. Within that stretch it comes nearest at 3.12 eV, where ε is 2.0 + 19i along a, −1.6 + 17i along b and 1.3 + 20i along c.", "The remaining notes are on the crystal's structure and ground state.", "The magnetic order is undecided, since the lowest states are too close to rank with confidence."]}, "run_times": {"this_property": ["r²SCAN single point with independent-particle optics (7 atoms, 1,404 k-points, 702-point k-mesh for the optics, 100 bands, k·p interpolation between the k-points, spin-polarised): 45 s on 16 vCPUs (AMD EPYC)."]}}